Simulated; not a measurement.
{"subject": "Diffusion of one Mo adatom on monolayer MoS₂ under 3% of biaxial tension", "series": ["Adatoms on monolayer MoS₂ under 3% of biaxial tension, in which the adatom changes", "Mo adatoms on monolayer MoS₂, under strain, in which the biaxial strain changes"], "substrate": "The cell has Mo₁₆S₃₂ and one adatom, in 13.07 × 13.07 Å at 60°, and is 18.6 Å high. The sheet is free-standing, with no atom held, and its unstrained r²SCAN+rVV10 lattice constant is 3.172 Å. The clean slab was relaxed in each semilocal method, also from one random shake, which found nothing lower by over 0.02 eV.", "method": {"r²SCAN+rVV10": "Plane-wave PAW in the DFT code, with a cutoff of 450 eV (the middle of a smooth one), 2 × 2 k-points centred on Γ, Gaussian smearing of 0.01 eV extrapolated to zero, and a dipole correction. Spin is collinear, with a free moment. Each site and saddle is converged to 0.03 eV/Å on DFT's own forces, and each saddle's DFT curvature along its path is negative or nearly zero, unless a doubt says otherwise. Forces had an SCF tolerance of 1e-6 eV an atom, which is looser than the default. Each energy had the default, and the program's search for lower electronic states.", "rev-vdW-DF2": "Converged in the same way at its own lattice constant (-0.1%), with a cutoff of 420 eV. Its points began at r²SCAN+rVV10's, and it had no search of its own for other sites or paths.", "PBEsol": "Converged in the same way at its own lattice constant (-1.0%), with a cutoff of 420 eV. Its points began at r²SCAN+rVV10's, and it had no search of its own for other sites or paths.", "HSE06+D3(BJ)": "Single points on r²SCAN+rVV10's structures, at 420 eV, with the search for lower electronic states. D3 has its published weights, under which its coefficients can jump along a path, so the barriers are HSE06's without it. Only each route's highest saddle was repeated.", "search": "The learned potential PET-MAD-S v1.6.0 and then PET-OMat-S v1.0.0, corrected to this case's 87 r²SCAN+rVV10 points, proposed the structures. From 6 unlike places it found 4 sites and traced 4 paths between sites. Exchange with the surface's atoms isn't covered. Every energy here is DFT's, but which sites a saddle joins, and the stability of each point in other directions, rest on that corrected potential.", "left_out": "The energies have no zero-point or thermal part, and no spin–orbit coupling. The cell is neutral, and the surface has no defects but those named."}, "known_errors": ["Against 87 measured barriers on flat faces, mostly of metals, r²SCAN+rVV10's median error is 26% (0.08 eV), more often too high than too low, which misses our mark of 20%. Between cases that share an adatom or a substrate and differ by over 0.1 eV, it has the right order in 169 of 186 pairs, with a mean error of 47% of the mean difference. The measurements have errors too, and those of different laboratories sometimes differ severalfold. Only 9 of them aren't on metals (Ge(001), Si(001), TiO2(110), graphene), and there the median error is 31% (0.09 eV), or 26% in PBEsol.", "Against 26 measured adsorption energies of metal atoms, nearly all on metals, r²SCAN+rVV10's median error is 26% (0.53 eV; always guessing the measured median gives 15%), and it binds too strongly in 21. That misses our mark of 10%.", "A harder search from other starts, begun on another potential, was made for 10 random cases of this sort. It changed 1 of 8 barriers by over 0.03 eV (+0.03 eV), and 1 more had a value in only one of the searches. Rearranged structures are only met by chance, and it met one over 0.1 eV below the usual search's lowest in none of those cases. In one its lowest site was 0.4 eV (15%) higher.", "In 5 random cases on sheets, a wider cell changed barriers by a mean of 0.01 eV (2% of their mean size) and at most 0.02 eV, and adsorption energies by a mean of 0.03 eV (1% of their mean size) and at most 0.08 eV. In 1 case the larger cell gave no barrier."], "meanings": "An adsorption energy is from the clean slab and the free atom, and is negative where the atom binds. A barrier for hopping is the highest saddle on the lowest route that was found from the adatom's lowest site to a copy of it, less that site's energy. A structure counts as rearranged, and not as a site, if an atom of the slab has left its place, or if the adatom lies over 2 Å below where it would touch the slab from above (by covalent radii).", "doubts": ["Some of these results are doubtful; see the notes after them."], "energies_eV": {"barrier for hopping, in the easiest direction": {"r²SCAN+rVV10": 1.615, "rev-vdW-DF2": 2.013, "PBEsol": 1.988, "HSE06": 1.436}, "adsorption energy": {"r²SCAN+rVV10": -2.693, "rev-vdW-DF2": -3.405, "PBEsol": -3.546, "HSE06+D3(BJ)": -3.267}}, "agreement_between_methods": ["The barrier for hopping spans 0.577 eV among these 4 methods, or 33% of their mean size.", "The adsorption energy spans 0.853 eV among these 4 methods, or 26% of their mean size.", "They agree on the sign of each energy that more than one of them gives."], "rates_per_second": {"about": "At 25, 100, 250 and 400 °C, for crossing one copy of that saddle from the site that its barrier counts from, by transition-state theory with no tunnelling or recrossing. Every method takes r²SCAN+rVV10's prefactors, which treat the adatom alone, on a held slab, as a quantum harmonic oscillator. The prefactors haven't been checked against measurements, and an error of 0.1 eV in a barrier changes a rate 49-fold at 25 °C and 5.6-fold at 400 °C.", "hopping, in the easiest direction": {"prefactor": "7.4e13, 6.9e13, 6.5e13, 6.4e13 (from vibrations of 7.5, 7.5 and 8.4 THz at the site, and 2.7 and 2.9 THz across the saddle)", "r²SCAN+rVV10": "3.7e-14, 1.1e-8, 1.8e-2, 5.2e1", "rev-vdW-DF2": "6.9e-21, 4.5e-14, 2.6e-6, 5.4e-2", "PBEsol": "1.8e-20, 9.8e-14, 4.6e-6, 8.3e-2", "HSE06": "3.9e-11, 2.8e-6, 9.6e-1, 1.1e3", "fastest_over_slowest": "5.7e9, 6.2e7, 3.6e5, 2.1e4"}}, "routes_in_r²SCAN+rVV10": {"barrier for hopping, in the easiest direction": "Routes of this height span the whole plane. On the corrected potential one of them has 4 moves, of 1.6, 1.8, 1.8 and 1.6 Å, and advances by (3.3, 0.0) Å."}, "sites_and_saddles_in_r²SCAN+rVV10": {"lowest site": {"nearest_neighbours_A": "1 Mo at 2.17", "height_over_the_clean_slab's_outermost_atom_A": -0.42, "most_displaced_atom_of_the_slab": "Mo, by 1.06 Å, with its neighbours 1 Mo at 2.17 Å", "adatom's_Bader_charge_e": 1.03, "adatom's_Hirshfeld_moment_muB": 0.0, "highest_filled_and_lowest_empty_level_at_the_sampled_k_points_from_the_vacuum_eV": {"r²SCAN+rVV10": [-5.44, -4.59], "HSE06+D3(BJ)": [-5.63, -4.35]}, "atoms_around_the_adatom_A": "Mo 0.00 0.00 0.00; Mo 0.00 0.00 -2.17; S -1.92 1.11 0.60; S 0.00 -2.22 0.60; S 1.92 1.11 0.60; Mo -1.66 -2.90 -1.09; Mo 1.68 2.89 -1.09; Mo 3.35 0.01 -1.09; Mo -1.68 2.89 -1.09; Mo -3.35 0.01 -1.09; Mo 1.66 -2.90 -1.09; S 1.92 1.11 -2.77; S -1.92 1.11 -2.77; S 0.00 -2.22 -2.78; S -3.28 -1.89 0.42; S 0.00 3.79 0.42; S 3.28 -1.89 0.42"}, "saddle of the hop": {"energy_over_the_lowest_site_eV": 1.615, "place": "0.7 Å from a hexagon's centre", "nearest_neighbours_A": "2 S at 2.48, 1 S at 3.16, 1 Mo at 3.53", "height_over_the_clean_slab's_outermost_atom_A": 1.83, "most_displaced_atom_of_the_slab": "S, by 0.06 Å", "adatom's_Bader_charge_e": 0.69, "adatom's_Hirshfeld_moment_muB": 4.5, "cell's_moment_muB": 6.0, "highest_filled_and_lowest_empty_level_at_the_sampled_k_points_from_the_vacuum_eV": {"HSE06+D3(BJ)": [-4.07, -3.85]}, "adatom's_rough_share_of_the_motion_along_the_path": 0.97, "atoms_around_the_adatom_A": "Mo 0.00 0.00 0.00; S -1.04 -1.34 -1.81; S 0.65 1.57 -1.81; S 2.24 -1.29 -1.81; Mo -1.02 0.59 -3.33; S -2.67 1.54 -1.81; Mo 0.62 -2.25 -3.35; Mo 2.26 0.59 -3.35"}, "other site 1": {"energy_over_the_lowest_site_eV": 1.53, "place": "a hexagon's centre", "nearest_neighbours_A": "1 S at 2.51, 2 S at 2.52", "height_over_the_clean_slab's_outermost_atom_A": 1.68, "most_displaced_atom_of_the_slab": "S, by 0.07 Å", "adatom's_Bader_charge_e": 0.73, "adatom's_Hirshfeld_moment_muB": 4.29, "cell's_moment_muB": 6.0, "atoms_around_the_adatom_A": "Mo 0.00 0.00 0.00; S -1.66 -0.96 -1.62; S 1.67 -0.96 -1.62; S 0.01 1.93 -1.62; Mo -1.63 0.95 -3.17; Mo 0.01 -1.89 -3.17; Mo 1.64 0.95 -3.17; S 0.01 -3.79 -1.66; S -3.28 1.90 -1.66; S 3.29 1.90 -1.66"}}, "clean_surface": {"band_edges_on_a_Γ_centred_3x3_mesh_from_the_vacuum_eV": {"r²SCAN+rVV10": [-5.96, -4.88], "HSE06+D3(BJ)": [-6.21, -4.76]}, "the_same_at_the_k_points_of_the_adatom's_runs,_which_can_miss_the_edges": {"r²SCAN+rVV10": [-5.96, -4.68], "HSE06+D3(BJ)": [-6.21, -4.53]}}, "free_atom": {"moment_muB": {"r²SCAN+rVV10": 6.0, "rev-vdW-DF2": 6.0, "PBEsol": 6.0, "HSE06+D3(BJ)": 6.0}}, "notes_on_the_results": {"doubts": ["In r²SCAN+rVV10, rev-vdW-DF2, PBEsol and HSE06+D3(BJ) the spin differs between a site and its saddle. The barrier assumes that it changes freely, and a crossing of the two states elsewhere on the path could lie higher."]}, "run_times": ["r²SCAN+rVV10 scan of a sheet's lattice constant in the DFT code (3 atoms): 13 s on 8 vCPUs (AMD EPYC).", "r²SCAN+rVV10 relaxation of a clean slab (48 atoms): 144 s on 16 vCPUs (AMD EPYC).", "search for sites and paths on the learned potential PET-MAD-S v1.6.0 (49 atoms): 89 s on 8 vCPUs (AMD EPYC).", "r²SCAN+rVV10 single points that steer the search in the DFT code, 6 runs (49 atoms): 102 to 238 s each on 16 vCPUs (AMD EPYC, Intel Xeon, Intel Xeon 6975P-C).", "search for sites and paths on the learned potential PET-OMat-S v1.0.0, corrected to the DFT points so far, 7 runs (49 atoms): 110 to 452 s each on 8 vCPUs (AMD EPYC, Intel Xeon).", "r²SCAN+rVV10 points that settle a minimum, and its search for lower states, in the DFT code, 4 runs (49 atoms): 278 to 543 s each on 16 vCPUs (AMD EPYC, Intel Xeon).", "r²SCAN+rVV10 points that settle a saddle, and its search for lower states, in the DFT code, 6 runs (49 atoms): 323 to 10,708 s each on 16 vCPUs (AMD EPYC, Intel Xeon).", "r²SCAN+rVV10 single point of a clean slab, with the search for lower states, in the DFT code (48 atoms): 347 s on 16 vCPUs (Intel Xeon).", "r²SCAN+rVV10 states of a free atom in the DFT code (1 atoms): 25 s on 8 vCPUs (AMD EPYC).", "r²SCAN+rVV10 single point of a clean slab, for its band edges, in the DFT code (48 atoms): 10 s on 32 vCPUs (AMD EPYC).", "r²SCAN+rVV10 single points for the adatom's vibrations in the DFT code, 2 runs (49 atoms): 88 to 187 s each on 16 vCPUs (AMD EPYC).", "rev-vdW-DF2 scan of a sheet's lattice constant in the DFT code (3 atoms): 16 s on 8 vCPUs (AMD EPYC).", "rev-vdW-DF2 relaxation of a clean slab, 2 runs (48 atoms): 19 to 127 s each on 16 vCPUs (AMD EPYC 9755, Intel Xeon 6975P-C).", "rev-vdW-DF2 single point of a clean slab, with the search for lower states, in the DFT code (48 atoms): 40 s on 16 vCPUs (AMD EPYC).", "rev-vdW-DF2 states of a free atom in the DFT code (1 atoms): 18 s on 8 vCPUs (AMD EPYC).", "rev-vdW-DF2 points that settle a saddle, and its search for lower states, in the DFT code, 2 runs (49 atoms): 506 to 2,133 s each on 16 vCPUs (Intel Xeon).", "rev-vdW-DF2 points that settle a minimum, and its search for lower states, in the DFT code (49 atoms): 210 s on 16 vCPUs (Intel Xeon).", "PBEsol scan of a sheet's lattice constant in the DFT code (3 atoms): 12 s on 8 vCPUs (AMD EPYC).", "PBEsol relaxation of a clean slab, 2 runs (48 atoms): 16 to 60 s each on 16 vCPUs (AMD EPYC 9755, Intel Xeon).", "PBEsol single point of a clean slab, with the search for lower states, in the DFT code (48 atoms): 49 s on 16 vCPUs (AMD EPYC 9755).", "PBEsol states of a free atom in the DFT code (1 atoms): 10 s on 8 vCPUs (AMD EPYC).", "PBEsol points that settle a saddle, and its search for lower states, in the DFT code, 2 runs (49 atoms): 286 to 317 s each on 16 vCPUs (AMD EPYC, Intel Xeon).", "PBEsol points that settle a minimum, and its search for lower states, in the DFT code (49 atoms): 448 s on 16 vCPUs (Intel Xeon).", "HSE06+D3(BJ) single point of a clean slab, with the search for lower states, in the DFT code (48 atoms): 27 s on one H100.", "HSE06+D3(BJ) states of a free atom in the DFT code (1 atoms): 21 s on 8 vCPUs (AMD EPYC).", "HSE06+D3(BJ) single point of a clean slab, for its band edges, in the DFT code (48 atoms): 8 s on one H100.", "HSE06+D3(BJ) single points, with the search for lower states, in the DFT code (49 atoms): 1,032 s on 32 vCPUs (AMD EPYC)."]}